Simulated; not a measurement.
{"formula": "Ge4SeS3", "space_group": "Pm", "property": "effective masses", "method": {"name": "r²SCAN+rVV10 without spin–orbit coupling or phonons, as the bare bands' conductivity masses, averaged over each edge's carriers at 300 K", "program": "The DFT code and BoltzTraP2 26.3.1", "known_error": "In our tests against HSE06 with spin–orbit coupling, r²SCAN's mean masses were 8% off for the electrons of 12 semiconductors and 13% off for the holes of nine, which were mostly too light."}, "notes": ["A carrier's mass is the harmonic mean over directions.", "The distance to the next band is the least at one k-point, among the states within 0.1 eV of the edge.", "Coordinates of k are in the reciprocal axes of the conventional cell."], "caution": "The crystal's structure or ground state is in some doubt; see the notes after the results.", "values": {"electron_mass_mₑ": 0.4, "electron_masses_by_direction_mₑ": {"along b": 0.19, "at 2° from a": 0.46, "at 2° from the normal to the ab plane": 5.9}, "electron_density_of_states_mass_mₑ": 0.92, "effective_density_of_conduction_states_at_300_K_per_cm3": 2.2e+19, "conduction_bottom_at": "near k = (0.46, 0, 0.05)", "distance_to_the_next_conduction_band_eV": 0.18, "hole_mass_mₑ": 0.42, "hole_masses_by_direction_mₑ": {"along a": 0.26, "along b": 0.32, "along c": 5.2}, "hole_density_of_states_mass_mₑ": 1.1, "effective_density_of_valence_states_at_300_K_per_cm3": 2.8e+19, "valence_top_at": "near k = (0.41, 0, 0.1)", "distance_to_the_next_valence_band_eV": 0.14}, "structure": {"cell": {"a": 4.626, "b": 3.655, "c": 10.96, "beta": 90.07}, "sites": [["Ge", "1a", 0, 0, 0], ["Ge", "1a", 0.4955, 0, 0.3824], ["Ge", "1b", -0.0785, 0.5, 0.4843], ["Ge", "1b", 0.4126, 0.5, 0.8984], ["Se", "1a", 0.7201, 0, 0.8028], ["S", "1a", 0.2169, 0, 0.5641], ["S", "1b", 0.1998, 0.5, 0.3031], ["S", "1b", 0.6994, 0.5, 0.0768]], "relaxed_in": "r²SCAN+rVV10", "starting_structure": "a calculated one from the Open Quantum Materials Database"}, "ground_state": {"method": "r²SCAN+rVV10", "program": "dft", "energy_above_hull_meV_per_atom": 74, "magnetic_order": "none"}, "notes_on_the_results": {"notes": ["The remaining notes are on the crystal's structure and ground state.", "The crystal's relaxation moved far from the starting structure.", "At its size, the gap in r²SCAN+rVV10 is typically 20 to 40% too narrow, by our tests, and can be under half the real one."]}, "run_times": {"this_property": ["r²SCAN+rVV10 single point with band energies, 5 runs (8 atoms, 120 k-points): from 9 s (bands at 80 k-points) to 15 s (bands at 249 k-points) on 16 vCPUs (AMD EPYC), summing to 64 s.", "r²SCAN+rVV10 single point with band energies, 2 runs (8 atoms, 120 k-points): 9 s (bands at 2 k-points) and 11 s (bands at 37 k-points) on 4 vCPUs (AMD EPYC).", "BoltzTraP2, band interpolation and Boltzmann transport (8 atoms, 5 bands, 598 irreducible k-points): 26 s on 4 vCPUs (Intel Xeon).", "Together these used 20 vCPU-minutes."]}}